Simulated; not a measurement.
{"formula": "Nb(S2)(P2S6)", "space_group": "Cmce", "property": "Seebeck coefficient against doping and temperature", "of": {"carriers": "holes"}, "method": {"name": "Boltzmann equation at a constant relaxation time, on HSE06's bands with spin–orbit coupling, as our own script fitted them to its levels and r²SCAN's", "program": "The DFT code and BoltzTraP2 26.3.1", "known_error": "In our only tests with gaps over 1 eV in r²SCAN, on three oxides and TiCoSb, whose gaps reach 2.2 eV, it fell short of all 14 measured coefficients, typically by a third. Our checks add no k-points between the lines that a note describes, so a value can occasionally be off by several times what they show, above all where many bands cross near an edge, as in a supercell."}, "notes": ["Each mass is that of one parabolic band with as many holes and the same conductivity or Seebeck coefficient.", "The values without an axis are for grains of all orientations side by side.", "While one sign of carrier conducts, the coefficient depends on how the relaxation time changes with energy, and not on its length. The second set of values has scattering in proportion to the density of states, which in doped crystals missed measurements by more, nearly always falling short, and sometimes had the wrong sign.", "The highest power factor is sought among the dopings of 10¹⁷ to 10²¹ per cm³ that give the coefficient the carriers' own sign, and leave the Fermi level within 0.5 eV of the gap.", "Doping only moves the Fermi level in the static crystal's bands, which is crude at 10²¹ per cm³. Phonon drag and polarons are left out, and whether the crystal can be so doped or so heated isn't calculated.", "The remaining notes are on the crystal's structure and ground state.", "A real form can lie above another if it is made at high pressure or temperature. DFT can also misrank two forms, as r²SCAN puts rutile above anatase, and hcp Co above bcc.", "The gap in r²SCAN+rVV10 is typically 20 to 30% too narrow, by our tests."], "caution": "Some of these results are doubtful; see the notes after them.", "values": {"net_doping_per_cm3": [1e+18, 1e+19, 1e+20, 1e+21], "seebeck_coefficient_microvolt_per_K": {"300 K": [708, 509, 310, 94], "600 K": [711, 513, 312, 90], "900 K": [711, 512, 312, 89]}, "seebeck_coefficient_with_scattering_by_density_of_states_microvolt_per_K": {"300 K": [712, 514, 316, 117], "600 K": [725, 526, 326, 108], "900 K": [722, 523, 323, 102]}, "seebeck_coefficient_by_axis_microvolt_per_K": {"a": {"300 K": [710, 511, 311, 95], "600 K": [712, 514, 314, 92], "900 K": [712, 513, 312, 89]}, "b": {"300 K": [707, 508, 308, 90], "600 K": [709, 511, 310, 87], "900 K": [709, 510, 310, 86]}, "c": {"300 K": [698, 499, 300, 91], "600 K": [710, 512, 311, 92], "900 K": [711, 512, 312, 90]}}, "conductivity_over_relaxation_time_1e18_per_ohm_m_s": {"300 K": [0.0016, 0.016, 0.16, 1.2], "600 K": [0.00091, 0.0091, 0.089, 0.69], "900 K": [0.00064, 0.0064, 0.062, 0.48]}, "conductivity_over_relaxation_time_by_axis_1e18_per_ohm_m_s": {"a": {"300 K": [0.0031, 0.031, 0.3, 2.3], "600 K": [0.0017, 0.017, 0.17, 1.3], "900 K": [0.0012, 0.012, 0.12, 0.92]}, "b": {"300 K": [0.0014, 0.014, 0.14, 1.0], "600 K": [0.00077, 0.0077, 0.075, 0.57], "900 K": [0.00053, 0.0053, 0.052, 0.39]}, "c": {"300 K": [0.00041, 0.0041, 0.04, 0.29], "600 K": [0.00022, 0.0022, 0.022, 0.17], "900 K": [0.00015, 0.0015, 0.015, 0.12]}}, "fermi_level_below_the_valence_band_top_eV": {"300 K": [-0.18, -0.12, -0.06, 0.01], "600 K": [-0.39, -0.27, -0.15, -0.01], "900 K": [-0.6, -0.42, -0.24, -0.03]}, "conductivity_mass_in_electron_masses": {"300 K": [17, 17, 18, 23], "600 K": [31, 31, 32, 41], "900 K": [44, 44, 45, 59]}, "seebeck_mass_in_electron_masses": {"300 K": [5.3, 5.2, 5.1, 3.3], "600 K": [2.7, 2.7, 2.6, 1.6], "900 K": [1.8, 1.8, 1.7, 1.0]}, "highest_power_factor_over_relaxation_time_1e10_W_per_m_K2_s": {"300 K": 2.0, "600 K": 1.2, "900 K": 0.8}, "doping_at_that_power_factor_per_cm3": {"300 K": 3e+20, "600 K": 3e+20, "900 K": 3e+20}, "seebeck_coefficient_at_that_power_factor_microvolt_per_K": {"300 K": 200, "600 K": 204, "900 K": 207}, "gap_of_these_bands_eV": 2.25}, "structure": {"cell": {"a": 20.206, "b": 11.619, "c": 9.576}, "sites": [["Nb", "8d", 0.0705, 0, 0], ["P", "16g", 0.1889, 0.1862, 0.0162], ["S", "8f", 0, 0.014, 0.7845], ["S", "8f", 0, 0.143, 0.1253], ["S", "16g", 0.113, 0.1896, 0.8822], ["S", "16g", 0.1668, 0.0754, 0.1673], ["S", "16g", 0.2178, 0.1476, 0.5778]], "relaxed_in": "r²SCAN+rVV10", "starting_structure": "a measured one from the Crystallography Open Database"}, "ground_state": {"method": "r²SCAN+rVV10", "program": "dft", "energy_above_hull_meV_per_atom": 10, "magnetic_order": "none"}, "notes_on_the_results": {"notes": ["The holes are so heavy that they may hop rather than move in bands, which the calculation assumes.", "The bands are r²SCAN's, corrected by a fit to HSE06's own levels at 34 k-points. Near the edges the fit misses a point that is left out of it by about 2 meV, on average.", "The bands have a gap of 2.25 eV, against a gap of 1.56 eV in r²SCAN with spin–orbit coupling.", "Within 0.3 eV of their top, the valence bands have maxima at Γ (one valley) and at Γ (one valley, 0.02 eV lower).", "The sums count the calculated bands' states within 1.2 eV of the band edges, with BoltzTraP2's limit on the Fermi function's argument (fd._FD_XMAX) set to 60. For the second set, our script finds the mean squared velocity at each energy in bins of 0.005 meV, on up to eight randomly shifted k-meshes.", "BoltzTraP2 interpolated the bands from 178 k-points that symmetry leaves distinct, and misses further points near the edges by about 3 meV. The crystal's lattice planes lie up to 10.1 Å apart, so each k-point near a band edge was put on a line of 16 across the zone, at right angles to those planes. As a check, the sums were repeated with lines of half as many, and with a Fourier series that is smoother from one line to the next, each time with other random shifts. That changes the given tables of Seebeck coefficients and conductivities by 3% or less, with a coefficient's size taken as at least 86 μV/K and at most 500.", "The remaining notes are on the crystal's structure and ground state.", "The crystal lies 10 meV per atom above another structure of this formula, a measured one (COD 1536801) in space group P-4n2."]}, "run_times": {"this_property": ["r²SCAN single point (44 atoms, 8 k-points): 20 s on 4 vCPUs (Intel Xeon 6975P-C).", "r²SCAN single point (44 atoms, 32 k-points): 16 s on 16 vCPUs (AMD EPYC).", "r²SCAN single point with band energies, 2 runs (44 atoms, 8 k-points): 16 s (bands at 15 k-points) and 29 s (bands at 30 k-points) on 16 vCPUs (AMD EPYC).", "r²SCAN+SOC single point with band energies, 4 runs (44 atoms, 8 k-points): from 21 s (bands at 4 k-points) to 79 s (bands at 31 k-points) on 16 vCPUs, summing to 3.8 min.", "Gaussian-process model of a hybrid's correction to the bands, 3 runs: 1 to 3 s each on 4 vCPUs (Intel Xeon), summing to 6 s.", "HSE06+SOC single point with band energies, 5 runs (44 atoms, 6 k-points, bands at 6 k-points, light settings): 6.5 to 12 min each on 32 vCPUs (Intel Xeon), summing to 47 min.", "r²SCAN+SOC single point with band energies, 3 runs (44 atoms, 8 k-points): from 3.1 min to 5.6 min (both of those: bands at 49 k-points) on 16 vCPUs (Intel Xeon), summing to 14 min.", "BoltzTraP2, band interpolation and Boltzmann transport, 3 runs (44 atoms, 24 bands): from 11 s (100 irreducible k-points) to 15 s (178 irreducible k-points) on 4 vCPUs (AMD EPYC), summing to 39 s.", "BoltzTraP2, band interpolation and search for valleys (44 atoms, 24 bands, 38 irreducible k-points): 2 s on 4 vCPUs (AMD EPYC).", "Together these used 30 vCPU-hours."]}}